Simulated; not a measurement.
{"formula": "Ca2Au2Ga", "space_group": "C2/m", "property": "Mössbauer parameters", "of": {"nucleus": "197Au"}, "method": {"name": "r²SCAN", "program": "dft", "known_error": "Those of linear gold(I) were 11 to 38% too small, and those of square-planar gold(III) up to 1.9 mm/s off, most of all where the measured one is near zero."}, "notes": ["Spin–orbit coupling is left out, which can move the gradients at and beside Au. In our tests it moved some heavy elements' by next to nothing, and Bi's in Bi₂Se₃ by over half.", "The line was fitted to shifts from −1.47 to +2.45 mm/s, so one outside that range may be further off."], "values": {"sites": {"Au1": {"isomer_shift_mm_per_s": null, "quadrupole_splitting_mm_per_s": 1.83, "Vzz_1e21_V_per_m2": 16.1, "asymmetry": 0.67, "Vzz_axis": "towards a neighbouring Ga"}, "Au2": {"isomer_shift_mm_per_s": null, "quadrupole_splitting_mm_per_s": -2.19, "Vzz_1e21_V_per_m2": -19.5, "asymmetry": 0.6, "Vzz_axis": "at 17° to its shortest bond (to Ga)"}}}, "structure": {"cell": {"a": 10.92, "b": 4.429, "c": 10.853, "beta": 117.61}, "sites": [["Ca", "4i", 0.005, 0, 0.3354], ["Ca", "4i", 0.1902, 0, 0.1092], ["Au", "4i", 0.3503, 0, 0.4312], ["Au", "4i", 0.4802, 0, 0.1199], ["Ga", "4i", 0.2823, 0, 0.646]], "relaxed_in": "r²SCAN", "starting_structure": "a calculated one from the Alexandria database"}, "ground_state": {"method": "r²SCAN", "program": "dft", "energy_above_hull_meV_per_atom": 49, "magnetic_order": "none"}, "notes_on_the_results": {"notes": ["The parameters are for atoms at rest. Velocities are for the γ ray of 77.3 keV. The splitting has the sign of eQVzz, for the ground level's tabulated quadrupole moment Q of +547 mb (Stone, IAEA, INDC(NDS)-0833, 2021). A site's number counts its element's sites in the structure's order.", "At Au1 the isomer shift comes out as +4.97 mm/s.", "At Au2 the isomer shift comes out as +5.94 mm/s.", "By Löwdin's projections in the DFT code, Au1's d orbitals hold 9.61 electrons, and dxy + dx²−y² − (dxz + dyz)/2 − dz² is −0.01, with z along the axis of Vzz; Au2's d orbitals hold 9.68 electrons, and dxy + dx²−y² − (dxz + dyz)/2 − dz² is +0.03, with z along the axis of Vzz. These counts move charge from anions to cations, so they compare only between sites with like neighbours, and to about 0.03 electron. A positive imbalance makes Vzz more positive, but uneven p orbitals, which aren't counted, often outweigh it.", "The isomer shift is against a source in Pt, from the density at the nucleus by a straight line that is fitted to the measured shifts of 12 sites. It misses those by nearly a fifth of their range, so the shift isn't given as a value."]}, "run_times": {"this_property": ["r²SCAN single point with electric field gradients (10 atoms, 1,920 k-points): 80 s on 16 vCPUs (Intel Xeon).", "r²SCAN single point with electric field gradients on a coarser k-mesh as a check (10 atoms, 960 k-points): 3.7 min on 4 vCPUs (Intel Xeon).", "r²SCAN single point (10 atoms, 450 k-points): 21 s on 16 vCPUs (AMD EPYC).", "Together these used 42 vCPU-minutes."]}}